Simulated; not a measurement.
{"formula": "SmOF", "space_group": "Pnma", "property": "phonon spectrum", "method": {"name": "harmonic phonons by finite displacements in r²SCAN", "program": "Our DFT code for the forces and phonopy 4.13 for the interpolation, with our own scripts for the force constants and sums", "known_error": "In our tests of r²SCAN on insulators without moments, the highest optical frequency at Γ, without any longitudinal shift, was typically 1.3% from the measured one (91 crystals) and the entropy at 298 K 1.2% (62), with nine in ten within about 6 and 4%, but one soft polar mode was 30% too low."}, "notes": ["The force constants are from frozen waves at 9 distinct wavevectors, on a superlattice that is at least 14 Å across.", "The LO–TO splitting is from Born charges and ε∞ found by perturbation theory in our DFT code with r²SCAN.", "The optical frequencies at Γ are without the shift of the longitudinal modes.", "The sums over the modes are given whether or not the crystal survives to each temperature, and leave out anharmonicity and thermal expansion.", "The sums also lack the part of the 4f electrons that are held in the core.", "An instability between the calculated wavevectors could be missed, as could a weak one to a uniform strain.", "The Debye temperature is that of a Debye spectrum with the same mean frequency, and can lie far from the usual one, which rests on the sound waves.", "The dispersion's lines are in the reciprocal axes of the conventional cell, and run from Γ up to the wave that doubles the primitive cell. A point with * is interpolated, which is least sure for the lowest branches, and can make a real mode imaginary. At ζ = 0 the longitudinal modes have their shift for that direction.", "Wavevectors q are in the reciprocal axes of the conventional cell.", "Our tests of these vibrations against measurement had no crystal with a partly filled 4f shell in the core.", "The remaining notes are on the crystal's structure and ground state.", "Sm is calculated as trivalent, with its 4f electrons held in the core, so their moment and levels are left out. Its PAW file is pslibrary's, regenerated with an added f projector that was set by agreement with VASP.", "Sm's empty 4f level may really lie below the conduction band, and narrow the gap.", "The gap in r²SCAN is usually too narrow, unless a real 4f level lies inside it."], "structure": {"cell": {"a": 6.166, "b": 3.758, "c": 6.846}, "sites": [["Sm", "4c", 0.2232, 0.25, 0.0999], ["O", "4c", 0.35, 0.25, 0.419], ["F", "4c", 0.4783, 0.25, 0.8376]], "relaxed_in": "r²SCAN", "starting_structure": "a calculated one from the Open Quantum Materials Database"}, "values": {"has_imaginary_modes": false, "highest_frequency_cm-1": 600, "optical_frequencies_at_gamma_cm-1": [80, 100, 101, 107, 117, 137, 158, 160, 161, 179, 185, 193, 210, 213, 216, 226, 231, 272, 289, 292, 336, 393, 401, 421, 430, 446, 448, 458, 462, 479, 492, 540, 549], "highest_longitudinal_frequency_at_gamma_cm-1": 600, "frequencies_at_zone_boundary_cm-1": {"q = (0, 0, 1/2)": [52, 52, 67, 67, 102, 102, 121, 121, 143, 143, 179, 179, 183, 183, 196, 196, 215, 215, 217, 217, 280, 280, 342, 342, 404, 404, 425, 425, 437, 437, 469, 469, 520, 520, 581, 581], "q = (1/2, 0, 0)": [62, 62, 62, 62, 102, 102, 103, 103, 131, 131, 162, 162, 170, 170, 202, 202, 216, 216, 236, 236, 284, 284, 337, 337, 420, 420, 429, 429, 455, 455, 474, 474, 518, 518, 552, 552], "q = (1/2, 0, 1/2)": [65, 65, 76, 76, 96, 96, 107, 107, 160, 160, 164, 164, 180, 180, 198, 198, 199, 199, 209, 209, 289, 289, 327, 327, 425, 425, 426, 426, 435, 435, 469, 469, 537, 537, 563, 563], "q = (0, 1/2, 0)": [76, 76, 99, 99, 109, 109, 123, 123, 159, 159, 174, 174, 190, 190, 204, 204, 231, 231, 231, 231, 269, 269, 307, 307, 395, 395, 399, 399, 422, 422, 444, 444, 541, 541, 554, 554], "q = (1/2, 1/2, 1/2)": [83, 83, 83, 83, 120, 120, 120, 120, 154, 154, 154, 154, 183, 183, 183, 183, 231, 231, 231, 231, 290, 290, 290, 290, 405, 405, 405, 405, 429, 429, 429, 429, 553, 553, 553, 553], "q = (1/2, 1/2, 0)": [86, 86, 86, 86, 125, 125, 125, 125, 157, 157, 157, 157, 183, 183, 183, 183, 227, 227, 227, 227, 292, 292, 292, 292, 403, 403, 403, 403, 426, 426, 426, 426, 554, 554, 554, 554], "q = (0, 1/2, 1/2)": [90, 90, 93, 93, 104, 104, 118, 118, 144, 144, 176, 176, 183, 183, 206, 206, 218, 218, 263, 263, 271, 271, 312, 312, 388, 388, 402, 402, 422, 422, 443, 443, 539, 539, 556, 556]}, "dispersion_cm-1": {"(ζ, 0, 0)": {"ζ = 0": [0, 0, 0, 80, 100, 101, 107, 117, 157, 158, 160, 161, 179, 185, 193, 210, 213, 226, 231, 247, 289, 292, 319, 336, 401, 421, 430, 446, 448, 458, 462, 479, 492, 525, 540, 566], "ζ = 1/4*": [35, 35, 61, 76, 91, 100, 105, 109, 138, 142, 163, 165, 180, 181, 198, 204, 214, 222, 227, 248, 285, 287, 328, 338, 406, 423, 432, 436, 451, 460, 466, 478, 504, 523, 542, 563], "ζ = 1/2": [62, 62, 62, 62, 102, 102, 103, 103, 131, 131, 162, 162, 170, 170, 202, 202, 216, 216, 236, 236, 284, 284, 337, 337, 420, 420, 429, 429, 455, 455, 474, 474, 518, 518, 552, 552]}, "(0, ζ, 0)": {"ζ = 0": [0, 0, 0, 80, 100, 101, 107, 117, 137, 158, 161, 179, 185, 193, 210, 213, 216, 226, 231, 271, 272, 289, 292, 336, 393, 401, 421, 430, 448, 458, 462, 479, 492, 540, 549, 588], "ζ = 1/4*": [51, 57, 78, 86, 93, 121, 134, 144, 145, 151, 152, 191, 193, 195, 196, 209, 218, 218, 223, 253, 281, 284, 292, 304, 397, 404, 406, 411, 423, 448, 452, 458, 532, 542, 547, 571], "ζ = 1/2": [76, 76, 99, 99, 109, 109, 123, 123, 159, 159, 174, 174, 190, 190, 204, 204, 231, 231, 231, 231, 269, 269, 307, 307, 395, 395, 399, 399, 422, 422, 444, 444, 541, 541, 554, 554]}, "(0, 0, ζ)": {"ζ = 0": [0, 0, 0, 80, 100, 101, 107, 122, 137, 158, 160, 179, 185, 190, 193, 210, 213, 216, 226, 231, 272, 292, 336, 343, 393, 401, 421, 430, 446, 458, 462, 479, 487, 540, 549, 600], "ζ = 1/4*": [29, 33, 68, 72, 98, 101, 107, 114, 136, 166, 174, 175, 186, 186, 186, 208, 210, 213, 224, 227, 273, 288, 338, 343, 396, 408, 414, 431, 440, 449, 461, 477, 503, 531, 563, 594], "ζ = 1/2": [52, 52, 67, 67, 102, 102, 121, 121, 143, 143, 179, 179, 183, 183, 196, 196, 215, 215, 217, 217, 280, 280, 342, 342, 404, 404, 425, 425, 437, 437, 469, 469, 520, 520, 581, 581]}}, "density_of_states": {"bin_width_cm-1": 40, "percent_of_modes": [0, 6, 12, 10, 14, 11, 3, 8, 1, 2, 14, 6, 0, 9, 2]}, "mean_frequency_cm-1": 273, "mean_frequency_by_element_cm-1": {"Sm": 148, "O": 439, "F": 233}, "debye_temperature_of_the_mean_frequency_K": 524, "widest_gap_cm-1": 45, "branch_groups": [{"branches": 24, "range_cm-1": [0, 343], "kinetic_energy_percent": {"Sm": 49, "F": 46}}, {"branches": 8, "range_cm-1": [388, 479], "kinetic_energy_percent": {"O": 89}}, {"branches": 4, "range_cm-1": [487, 600], "kinetic_energy_percent": {"O": 90}}], "zero_point_energy_meV_per_atom": 50.8, "vibrational_free_energy_meV_per_atom": {"50 K": 51, "100 K": 48, "200 K": 36, "298 K": 14, "600 K": -90, "1000 K": -287}, "vibrational_entropy_J_per_K_mol_atoms": {"50 K": 2.0, "100 K": 7.0, "200 K": 17.0, "298 K": 24.8, "600 K": 40.6, "1000 K": 53.0}, "isochoric_heat_capacity_J_per_K_mol_atoms": {"50 K": 4.3, "100 K": 10.6, "200 K": 17.9, "298 K": 21.1, "600 K": 23.8, "1000 K": 24.5}, "isochoric_specific_heat_at_298_K_J_per_g_K": 0.341, "mean_on_site_force_constant_N_per_m": {"Sm": 251, "O": 192, "F": 70}, "rms_displacement_along_one_axis_at_298_K_Å": {"Sm": 0.07, "O": 0.08, "F": 0.114}, "rms_displacement_along_one_axis_at_0_K_Å": {"Sm": 0.031, "O": 0.053, "F": 0.067}, "rms_displacement_by_axis_at_298_K_Å": {"Sm": {"a": 0.071, "b": 0.071, "c": 0.067}, "O": {"a": 0.085, "b": 0.076, "c": 0.079}, "F": {"a": 0.111, "b": 0.125, "c": 0.106}}}, "ground_state": {"method": "r²SCAN", "program": "our DFT code", "energy_above_hull_meV_per_atom": 35, "magnetic_order_without_4f_moments": "none"}, "notes_on_the_results": {"notes": ["The zone's boundary is listed only where a wave doubles the cell. The softest mode there has 85% of its kinetic energy on Sm, and moves the atoms mostly along b. Sm moves furthest.", "The remaining notes are on the crystal's structure and ground state.", "The crystal lies 35 meV per atom above another structure of this formula, one from the Materials Project in space group R-3m."]}, "run_times": {"this_property": ["Our DFT code, r²SCAN single point, 51 runs: from 13 s (12 atoms, 64 k-points) to 87 s (24 atoms, 32 k-points) on 4 vCPUs (Intel Xeon), summing to 38 min.", "Our DFT code, r²SCAN single point, 18 runs (48 atoms, 16 k-points): 11 to 53 s each on 16 vCPUs, summing to 7.8 min.", "Our DFT code, r²SCAN DFPT permittivity and Born charges with their ground state (12 atoms, 60 k-points): 72 s on 16 vCPUs (Intel Xeon).", "phonopy, phonon spectrum and thermal properties from given force constants (12 atoms): 5 s on 4 vCPUs (Intel Xeon).", "phonopy, phonon density of states from given force constants (12 atoms): 2 s on 4 vCPUs (Intel Xeon).", "phonopy, phonon dispersion from given force constants (12 atoms): 1 s on 4 vCPUs (Intel Xeon).", "Together these used 4.9 vCPU-hours."]}}